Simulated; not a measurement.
{"property": "XPS core-level shifts at a defect", "host": "diamond", "formula": "C", "space_group": "Fd-3m", "defect": "Be on a site of C next to Ge on a site of C", "symbol": "Be_C–Ge_C(0)", "charge": 0, "series": ["Core-level shifts of Ge in diamond", "Core-level shifts of Be in diamond", "Core-level shifts of the host's atoms around a guest on a site of C next to Ge on a site of C in diamond"], "method": "Every value is calculated by DFT, and not measured, in the plane-wave PAW program VASP 6.6.1. The cell has 216 sites, on a lattice from r²SCAN in our DFT code, with one mean-value k-point, a cutoff of 410 eV, a finer grid for the density than usual and the PAW files Be_GW, C and Ge_d_GW. The start is the lowest state of this charge in an earlier search of many sites, shapes and spins, in r²SCAN and HSE06. Its relaxation is in the meta-GGA r²SCAN, as a closed shell. That state's bonds, charges and core levels are used to choose at most three atoms, within 5.5 Å of the defect. On that structure, r²SCAN, the screened hybrid HSE06 and the GGA PBEsol give each one's binding energy as the difference of two total energies (ΔSCF), without and with a whole core hole. Its electron leaves the cell, the valence electrons relax, and the atoms and the other core electrons are held. The hole has no spin, and there is no spin–orbit coupling. Such an energy holds a constant of the PAW file, so only its shift is given, from a reference in the same supercell. Our own code aligns each cell with the perfect one by its far atoms' core levels, and takes out the potential of a charged defect's images, as Kumagai and Oba's point charges (Phys. Rev. B 89, 195205) in the crystal's calculated static permittivity. The warm-ups start from neutral atoms' density, which in a charged cell draws a harmless warning from VASP's mixer (BRMIX).", "definitions": "A positive shift is to a higher binding energy. It's that between two peaks of one sample, with one Fermi level, in the limit of few defects. A defect that moves the Fermi level also moves all the peaks together, which isn't counted. A charged defect's own potential is counted, with no screening by free carriers or by a nearby defect of the other sign. The initial-state part is from the Kohn–Sham core level in the ground state, and the screening part is the rest, which is negative where the electrons screen the hole better than at the reference. The final state is the one that an SCF with a closed shell reached, and there are no satellites, widths or intensities. Few atoms lie beside a dilute defect, so a shift doesn't show that its peak could be seen. A small v is a vacancy.", "lab_check": "This method missed its lab check, whose mark was a mean miss of 25%. On 36 shifts of a host's atom with one or two known bonds changed, r²SCAN's mean miss was 0.63 eV, or 56% of the measured shifts' mean size (59% in HSE06 and 52% in PBEsol). Of the 34 that were measured at 0.3 eV or more, it gave 33 the right sign and 1 almost no shift, but it gave the smaller shift of Si–H in silicon the wrong sign. All are lines of O, C, Si, Ge or As, so no metal's line was checked, and none was measured at a lone defect in a bulk crystal. They are of the same bond at a surface, at an interface or in a film, where its strain, screening and charge differ. Our shift was too large in 13 of the 14 where our defect was charged (mostly O–H), and too small in 15 of the 22 where it was neutral. On 6 shifts between two forms of a guest, mostly in heavily doped or implanted samples, r²SCAN's mean miss was 2.55 eV (89%), with every sign right. Most of that miss is from two shifts in SiO₂ between forms of opposite charge, which it made about 2.5 times too large.", "known_error": "In our tests in r²SCAN, a cell about twice as large moved 35 shifts at 16 charged defects by a mean 0.02 eV (1.5% of their mean size) and at most 0.08, and 12 shifts at 6 neutral ones by a mean 0.04 eV (6%) and at most 0.15, at a deep defect in silicon. A cutoff of 600 eV with harder PAW files for the light elements moved 20 shifts by a mean 0.01 eV (0.7%). Like atoms' core levels in the perfect cells differ by up to 0.04 eV, and mostly by under 0.01, so a shift of under 0.1 eV means little. Searching 61 defects again, with three times the random moves, found a lower state at 7 of their 183 stable charges (4%).", "notes": ["With one k-point, atoms that should be alike beside a deep defect in silicon can differ in their places and shifts, and the most shifted of them is the one given. This host has shown the same error.", "For Be 1s, r²SCAN's initial-state shifts are rough, and so are its screening parts. The whole shifts aren't affected."], "lines": [{"line": "Ge 2p", "atom": "Ge1", "which": "the defect's own Ge", "neighbours_in_r²SCAN": "6 C at 1.83 to 2.33 Å and 1 Be at 1.98 Å", "against": "the line of Ge_C(0) in the same crystal", "shift_eV": {"r²SCAN": 0.42, "HSE06": 0.54, "PBEsol": 0.35}, "agreement_between_methods": "The three methods agree on the sign. They span 0.19 eV, or 44% of their mean size.", "parts_in_r²SCAN_eV": {"initial_state": 0.41, "screening": 0.01}, "alignment_and_images_included_in_r²SCAN_eV": -0.02, "reference_sites_in_r²SCAN": [{"neighbours": "4 C at 1.77 Å"}]}, {"line": "Be 1s", "atom": "Be2", "which": "the defect's own Be", "neighbours_in_r²SCAN": "6 C at 1.62 to 1.97 Å and 1 Ge at 1.98 Å", "against": "the line of Be_C(-2) in the same crystal", "shift_eV": {"r²SCAN": 6.33, "HSE06": 6.46, "PBEsol": 6.1}, "agreement_between_methods": "The three methods agree on the sign. They span 0.36 eV, or 6% of their mean size.", "parts_in_r²SCAN_eV": {"initial_state": 6.34, "screening": -0.01}, "alignment_and_images_included_in_r²SCAN_eV": 1.32, "reference_sites_in_r²SCAN": [{"neighbours": "4 C at 1.64 to 1.65 Å"}]}, {"line": "C 1s", "atom": "C8", "which": "the C whose bonds the defect changes most, or one of several such, which is on or near a site of its own, 1.8 Å from the nearest part of the defect", "neighbours_in_r²SCAN": "3 C at 1.51 to 1.53 Å and 1 Ge at 1.84 Å", "against": "the line of C in the perfect crystal", "shift_eV": {"r²SCAN": -1.25, "HSE06": -1.28, "PBEsol": -1.19}, "agreement_between_methods": "The three methods agree on the sign. They span 0.09 eV, or 7% of their mean size.", "parts_in_r²SCAN_eV": {"initial_state": -1.12, "screening": -0.13}, "alignment_and_images_included_in_r²SCAN_eV": 0.03, "reference_sites_in_r²SCAN": [{"neighbours": "4 C at 1.54 Å"}]}], "structure_in_r²SCAN": {"shape": "One Ge lies 0.32 Å from a 4-fold site of C, with 6 C at 1.83 to 2.33 Å and 1 Be at 1.98 Å. One Be lies 0.76 Å from a 4-fold site of C, with 6 C at 1.62 to 1.97 Å and 1 Ge at 1.98 Å. Those two atoms are 1.98 Å apart.", "largest_force_eV_per_Å": 0.02, "triplet_above_the_closed_shell_at_this_structure_and_k_point_eV": 3.24, "nearest_and_most_shifted_atoms": {"columns": "atom, x, y and z (Å from the defect's middle), and initial-state shift (eV; Be 1s, C 1s and Ge 2p) from its own site in the perfect crystal, or for one of the defect's own atoms from its reference", "rows": ["Ge1 -0.572 0.572 -0.571 +0.41", "Be2 0.572 -0.571 0.571 +6.34", "C3 -0.896 -1.059 1.058 -1.03", "C4 1.059 0.897 1.058 -1.03", "C5 1.061 -1.061 -0.896 -1.05", "C6 -1.722 -0.276 -1.722 -1.12", "C7 0.276 1.722 -1.723 -1.12", "C8 -1.723 1.723 0.274 -1.12", "C9 1.925 -0.103 1.924 +0.65", "C10 0.104 -1.925 1.924 +0.65", "C11 1.926 -1.926 0.102 +0.63", "C12 1.013 -1.012 2.808 +0.45", "C13 2.809 -1.013 1.011 +0.44", "C14 1.013 -2.808 1.011 +0.44", "C15 -2.587 0.776 1.075 -0.13", "C16 -0.775 2.588 1.075 -0.13"]}, "references": {"Be_C(-2)": "One Be lies on a 4-fold site of C, with 4 C at 1.64 to 1.65 Å.", "Ge_C(0)": "One Ge lies on a 4-fold site of C, with 4 C at 1.77 Å."}, "primitive_cell_Å": ["0.0000 1.7799 -1.7799", "-1.7799 -1.7799 0.0000", "0.0000 1.7799 1.7799"], "supercell_matrix": [[-3, 0, 3], [-3, 0, -3], [-3, -6, -3]], "nearest_image_Å": 10.7}, "run_times": ["r²SCAN relaxation in VASP, with core levels and a triplet's single point, 3 runs (216 atoms): 306 to 543 s each on 16 vCPUs (AMD EPYC, Intel Xeon).", "r²SCAN relaxation of the perfect cell in VASP, with core levels (216 atoms): 132 s on 16 vCPUs (AMD EPYC).", "r²SCAN single point in VASP, and its Bader charges in critic2 (216 atoms): 308 s on 16 vCPUs (AMD EPYC).", "r²SCAN single points without a core hole and with each, in VASP, from a semilocal warm-up, 4 runs (216 atoms): 161 to 316 s each on 16 vCPUs (AMD EPYC).", "HSE06 single point without a core hole, in VASP, from a semilocal warm-up, 4 runs (216 atoms): 272 to 361 s each on 16 vCPUs (AMD EPYC, Intel Xeon).", "HSE06 single point with a core hole, in VASP, from a semilocal warm-up, 6 runs (216 atoms): 346 to 456 s each on 16 vCPUs (AMD EPYC, Intel Xeon).", "PBEsol single points without a core hole and with each, in VASP, from a semilocal warm-up, 4 runs (216 atoms): 103 to 316 s each on 16 vCPUs (AMD EPYC, Intel Xeon).", "PBEsol single point without a core hole, in VASP, from a semilocal warm-up (216 atoms): 38 s on 16 vCPUs (Intel Xeon)."]}